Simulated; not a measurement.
{"formula": "LaRh2In", "space_group": "P4/mmm", "property": "optical response and colour of a metal", "method": {"name": "r²SCAN", "program": "dft", "known_error": "In our tests on 21 metals, its reflectance near 633 nm missed the measured one by 4 percentage points in the median, but by 19 to 28 in copper, TiN and AuAl₂, and in an earlier test by 38 in VN."}, "notes": ["The spectrum is that of independent particles, without local fields or spin–orbit coupling. The free electrons' damping isn't calculated, but taken as 0.1 eV. The transitions between bands are smeared by 0.1 eV, and their lifetimes, which would smooth peaks and dips, are left out.", "A reflectance is a flat surface's at normal incidence, and the colour is that of its mirror reflection in daylight. They and ε are means over polarisations. The film is free-standing and has that mean ε, and the sunlight is AM1.5G. The sphere is far smaller than the wavelength, and a value for a range is a mean over photon energy. The dip is the lowest clear local minimum from 390 to 750 nm, and its place is only rough.", "r²SCAN misplaces the f levels of La, so the transitions from or to them are unreliable.", "The lowest plasmon is taken as the first energy at which ε₁ rises through zero with an ε₂ under 2, or under 5 if that zero is sharp. The strongest peak of energy loss can lie far higher. Over 8 eV ε₁ often grazes zero, so the plasmon can be many eV wide, and another zero could have counted. Its energy hasn't been tested against measurement."], "structure": {"cell": {"a": 4.617, "c": 3.642}, "sites": [["La", "1a", 0, 0, 0], ["Rh", "2e", 0, 0.5, 0.5], ["In", "1c", 0.5, 0.5, 0]], "relaxed_in": "r²SCAN", "starting_structure": "a calculated one from the Alexandria database"}, "values": {"unscreened_plasma_energy_of_free_electrons_eV": 3.05, "least_unscreened_plasma_energy_over_polarisations_eV": 2.98, "polarisation_of_plasmon_and_onset": "none, as they are those of the mean ε", "lowest_plasmon_eV": 12.26, "interband_onset_eV": null, "reflectance_percent": {"450 nm": 41, "550 nm": 48, "633 nm": 54, "650 nm": 56}, "permittivity_at_633_nm": {"ε1": -1.7, "ε2": 17}, "dip_in_reflectance": {"wavelength_nm": 460, "reflectance_percent": 41}, "interband_ε2": {"0.5 eV": 26, "0.75 eV": 35, "1 eV": 40, "1.25 eV": 42, "1.5 eV": 39, "2 eV": 17, "3 eV": 14, "5 eV": 11}, "plasmonic_quality_−ε1/ε2_at_633_nm": 0.1, "colour_CIELAB": {"L*": 75, "a*": 2, "b*": 8, "C*": 8}, "sunlight_absorbed_by_an_opaque_piece_percent": 44, "daylight_through_a_10_nm_film_percent": 29, "width_of_hyperbolic_range_eV": 0.0, "absorption_of_a_small_sphere_in_water_um2_per_um3": {"400 to 700 nm": 15, "700 to 1350 nm": 3.5}, "mean_interband_ε2_from_800_to_2500_nm": 38}, "ground_state": {"method": "r²SCAN", "program": "dft", "energy_above_hull_meV_per_atom": 88, "magnetic_order": "none"}, "notes_on_the_results": {"notes": ["The free electrons' plasma energy is 3.05 eV (3.1 across c and 3.0 along c). The mean ε₁ first rises through zero at 0.40 eV, but with an ε₂ of 34 that is too damped to count as a plasmon. The lowest zero that is sharp, or has little loss, is the plasmon at 12.26 eV.", "Up to 8 eV, the mean ε₂ of the transitions between bands has local peaks of 43 at 1.3 eV and 17 at 3.3 eV. It is already over 1 at 0.3 eV, the lowest energy that is looked at, so no onset is given. A clear window, in which it stays under 1 just above the plasmon, is looked for only where the plasmon lies under 5 eV.", "At 633 nm, by axis, ε is −3.4 + 15i across c and 1.7 + 21i along c.", "The absorption of a small sphere of it in water has no strong, clear peak between 0.5 and 5 eV, but rises to 46 μm² per μm³ by 5 eV. The sphere's plasmon needs ε₁ near −3.5 and a small ε₂.", "From 1.90 eV to 2.34 eV, ε₁ is negative for one polarisation and positive for another, and that is the widest of several such stretches. But to count as hyperbolic it has to be larger in size than ε₂ in both, and no such range is 0.05 eV wide. Within that stretch it comes nearest at 2.13 eV, where ε is −1.8 + 14i across c and 2.4 + 20i along c."]}, "run_times": {"this_property": ["r²SCAN single point with independent-particle optics (4 atoms, 768 k-points, 384-point k-mesh for the optics, 78 bands, k·p interpolation between the k-points): 23 s on 4 vCPUs (AMD EPYC)."]}}